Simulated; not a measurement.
{"formula": "BaVSi2O7", "space_group": "Cmcm", "property": "band gap", "method": {"name": "HSE06, without phonons or spin–orbit coupling", "program": "dft", "known_error": "In our tests on seven magnetic oxides of Ti or V, HSE06's gap was 0.9 to 2.2 eV wider than the measured one."}, "notes": ["Whether the gap is direct is judged in the zone of the magnetic cell, which is twice as large as the crystal's primitive cell and folds its bands.", "Excitations within a partly filled d shell can absorb light far below this gap.", "The remaining notes are on the crystal's structure and ground state.", "The crystal's relaxation began in space group Ama2 with 22 atoms in the primitive cell, and ended within 0.03 Å of the higher symmetry of space group Cmcm.", "r²SCAN+U can choose the wrong magnetic order, or give one to a crystal that really has none.", "A U can give moments to a compound with one d electron that really has none, as it does the metal SrVO₃, and VO₂, whose ions really pair."], "values": {"band_gap_eV": 4.48, "gap_type": "indirect", "least_direct_gap_eV": 4.53, "sizes_of_the_largest_moments_within_atomic_spheres_μB": {"V": 0.71, "O": 0.1}}, "structure": {"cell": {"a": 5.357, "b": 15.298, "c": 7.099}, "sites": [["Ba", "4c", 0, 0.2933, 0.25], ["V", "4c", 0, 0.6047, 0.25], ["Si", "8f", 0, 0.1038, 0.5237], ["O", "4a", 0, 0, 0], ["O", "4c", 0, 0.5003, 0.25], ["O", "4c", 0, 0.869, 0.25], ["O", "16h", 0.2498, 0.1472, 0.0624]], "relaxed_in": "r²SCAN+U (U = 1 eV on V)", "starting_structure": "a calculated one from the Materials Project"}, "ground_state": {"method": "r²SCAN+U", "program": "dft", "energy_above_hull_meV_per_atom": 0, "band_gap_eV": 2.77, "magnetic_order": "antiferromagnetic"}, "run_times": {"this_property": ["HSE06 single point with band energies (44 atoms, 12 k-points, bands at 4 k-points, spin-polarised): 71 s on 16 vCPUs (AMD EPYC)."]}}